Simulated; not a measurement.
{"formula": "Li3PaSn2Te6", "space_group": "C2/m", "property": "effective masses", "method": {"name": "r²SCAN+rVV10 without spin–orbit coupling or phonons, as the bare bands' conductivity masses, averaged over each edge's carriers at 300 K", "program": "The DFT code and BoltzTraP2 26.3.1"}, "notes": ["A carrier's mass is the harmonic mean over directions.", "The distance to the next band is the least at one k-point, among the states within 0.1 eV of the edge.", "A density-of-states mass gives the effective density of states at 300 K, and can lie under the conductivity mass where a band isn't parabolic.", "Values are capped at 50 mₑ. A heavier mass is only rough, and the interpolation's noise can make it far too light.", "In reality an actinide's 5f bands are much changed by spin–orbit coupling and by correlation, which are left out, so the figures for any edge that is made of them are only a rough guide.", "Coordinates of k are in the reciprocal axes of the conventional cell.", "The remaining notes are on the crystal's structure and ground state.", "Few compounds of Pa have been made, so a missing competing phase is likelier than usual.", "Without spin–orbit coupling, a narrow gap in r²SCAN+rVV10 of a compound of Sb, Te, Hg or Tl can be too wide as well as too narrow.", "With spin–orbit coupling a gap in r²SCAN+rVV10 is usually too narrow, so it needn't be nearer the real one than the gap without."], "caution": "Some of these results are doubtful; see the notes after them.", "values": {"electron_mass_mₑ": 38, "electron_masses_by_direction_mₑ": {"at 5° from a": 28, "along b": 29, "at 5° from the normal to the ab plane": "over 50"}, "electron_density_of_states_mass_mₑ": 18, "effective_density_of_conduction_states_at_300_K_per_cm3": 1.8e+21, "conduction_bottom_at": "zone-boundary point k = (0, 1, 0.5)", "distance_to_the_next_conduction_band_eV": 0.04, "hole_mass_mₑ": 0.44, "hole_masses_by_direction_mₑ": {"at 6° from a": 0.22, "along b": 0.66, "at 6° from the normal to the ab plane": 1.2}, "hole_density_of_states_mass_mₑ": 0.83, "effective_density_of_valence_states_at_300_K_per_cm3": 1.9e+19, "valence_top_at": "zone-boundary point k = (0, 1, 0)", "distance_to_the_next_valence_band_eV": 0.38}, "structure": {"cell": {"a": 7.675, "b": 13.314, "c": 7.292, "beta": 110.57}, "sites": [["Li", "2a", 0, 0, 0], ["Li", "4g", 0, 0.3303, 0], ["Pa", "2d", 0, 0.5, 0.5], ["Sn", "4h", 0, 0.1663, 0.5], ["Te", "4i", 0.2635, 0, 0.7523], ["Te", "8j", 0.2456, 0.34, 0.7569]], "relaxed_in": "r²SCAN+rVV10", "starting_structure": "a calculated one from the Alexandria database"}, "ground_state": {"method": "r²SCAN+rVV10", "program": "dft", "energy_above_hull_meV_per_atom": 15, "magnetic_order": "none"}, "notes_on_the_results": {"notes": ["Electrons, whose edge lies at the zone-boundary point k = (0, 1, 0.5): 28.1 mₑ at 5° from a, 28.6 along b and 120 at 5° from the normal to the ab plane, with a harmonic mean of 37.9. Their density-of-states mass, with all bands and valleys, is 17.5 mₑ. At the edge's own wavevector, the next band lies 0.07 eV higher. Among the states within 0.1 eV of the edge, that vertical distance falls to about 0.04 eV."], "on_the_method": {"known_error": "We have no test on bands as narrow as its electrons', whose masses depend strongly on the functional, and whose real carriers often hop as small polarons."}}, "run_times": {"this_property": ["r²SCAN+rVV10 single point with band energies, 6 runs (12 atoms, 80 k-points): from 10 s (bands at 57 k-points) to 32 s (bands at 320 k-points) on 16 vCPUs (Intel Xeon), summing to 2.2 min.", "BoltzTraP2, band interpolation and Boltzmann transport (12 atoms, 9 bands, 636 irreducible k-points): 37 s on 4 vCPUs (AMD EPYC).", "Together these used 38 vCPU-minutes."]}}